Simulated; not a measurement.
{"formula": "AcScO2S", "space_group": "P4mm", "property": "Bader charges", "method": {"name": "r²SCAN, with Bader's analysis of the density", "program": "our DFT code", "known_error": "In our tests on over 100 crystals, our DFT code's and VASP's mean charges of an element differed by 0.01 e in the median, and by about 0.3 e at most, in perchlorates, where our DFT code's match a calculation with all the electrons."}, "notes": ["A Bader charge is not an oxidation state: in a salt it's usually smaller, and in an alloy it also counts how the atoms share the space.", "Our own script averages the atoms' charges, and gives any maximum of the density on a bond between two like atoms of a non-metal or metalloid to those atoms.", "The values leave out spin–orbit coupling.", "The remaining notes are on the crystal's structure and ground state.", "The gap in r²SCAN is typically 20 to 30% too narrow, by our tests.", "With spin–orbit coupling a gap in r²SCAN is usually too narrow, so it needn't be nearer the real one than the gap without."], "values": {"mean_charges_e": {"Sc": 2.04, "Ac": 2.18, "O": -1.41, "S": -1.4}, "mean_basin_volumes_Å3": {"Sc": 9.7, "Ac": 22.4, "O": 15.7, "S": 32.8}}, "structure": {"cell": {"a": 4.044, "c": 5.897}, "sites": [["Sc", "1a", 0, 0, 0], ["Ac", "1b", 0.5, 0.5, 0.3553], ["O", "2c", 0.5, 0, 0.1024], ["S", "1a", 0, 0, 0.5759]], "relaxed_in": "r²SCAN", "starting_structure": "a calculated one from the Alexandria database"}, "ground_state": {"method": "r²SCAN", "program": "our DFT code", "energy_above_hull_meV_per_atom": 57, "magnetic_order": "none"}, "run_times": {"this_property": ["Our DFT code, r²SCAN single point with Bader charges (5 atoms, 392 k-points): 6 s on 4 vCPUs (AMD EPYC)."]}}